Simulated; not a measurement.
{"formula": "Lu3Ru2Cu", "space_group": "P4/mmm", "property": "Mössbauer parameters", "of": {"nucleus": "99Ru"}, "method": {"name": "r²SCAN", "program": "dft", "known_error": "In our tests its isomer shifts missed 11 measured ones by 0.06 mm/s on average, of a range of 1.9."}, "notes": ["The parameters are for atoms at rest. Velocities are for the γ ray of 89.4 keV. The coupling is eQVzz, for the excited level's tabulated quadrupole moment Q of +231 mb (Stone, IAEA, INDC(NDS)-0833, 2021).", "The isomer shift is against Ru metal, from the density at the nucleus by a straight line that is fitted to the measured shifts of 11 sites. Four of those are complex ions, which we calculated in salts of our own choice. We haven't compared this nucleus's calculated couplings with measured ones.", "Spin–orbit coupling is left out, which can move the gradients at and beside Lu. In our tests it moved some heavy elements' by next to nothing, and Bi's in Bi₂Se₃ by over half."], "values": {"sites": {"Ru": {"isomer_shift_mm_per_s": -0.17, "quadrupole_coupling_mm_per_s": 0.23, "Vzz_1e21_V_per_m2": 2.94, "asymmetry": 0, "Vzz_axis": "along c"}}}, "structure": {"cell": {"a": 3.345, "c": 9.935}, "sites": [["Lu", "1a", 0, 0, 0], ["Lu", "2g", 0, 0, 0.3256], ["Ru", "2h", 0.5, 0.5, 0.1712], ["Cu", "1d", 0.5, 0.5, 0.5]], "relaxed_in": "r²SCAN", "starting_structure": "a calculated one from the Open Quantum Materials Database"}, "ground_state": {"method": "r²SCAN", "program": "dft", "energy_above_hull_meV_per_atom": 8, "magnetic_order": "none"}, "notes_on_the_results": {"notes": ["By Löwdin's projections, Ru's d orbitals hold 7.52 electrons, and dxy + dx²−y² − (dxz + dyz)/2 − dz² is −0.03, with z along the axis of Vzz. These counts move charge from anions to cations, so they compare only between sites with like neighbours, and to about 0.03 electron. A positive imbalance makes Vzz more positive, but uneven p orbitals, which aren't counted, often outweigh it."]}, "run_times": {"this_property": ["r²SCAN single point with electric field gradients (6 atoms, 3,468 k-points): 10 s on 16 vCPUs (AMD EPYC).", "r²SCAN single point with electric field gradients (6 atoms, 1,800 k-points): 68 s on 4 vCPUs (Intel Xeon).", "r²SCAN single point (6 atoms, 768 k-points): 46 s on 4 vCPUs (Intel Xeon).", "Together these used 10 vCPU-minutes."]}}